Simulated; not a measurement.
{"formula": "RbTi2(PO4)3", "space_group": "R-3c", "property": "relaxed structure and ground state", "method": {"name": "RPBE", "program": "dft", "in_general": "The crystal is relaxed with density functional theory in a plane-wave PAW code, using RPBE, a GGA functional, with spin. DFT starts from a learned potential's guess (PET-MAD or PET-OMat) where that lies near the starting structure, and from the starting structure too where the guess goes far. A few collinear magnetic orders are tried wherever a moment survives, and the relaxation keeps the starting symmetry unless such an order lowers it. All this is at 0 K, for perfectly ordered crystals, without zero-point energy, spin–orbit coupling, a Hubbard U or long-range dispersion forces."}, "values": {"volume_Å3_per_atom": 13.95, "density_g_per_cm3": 3.08, "formation_energy_eV_per_atom": -2.394, "band_gap_eV": 2.57, "least_direct_gap_eV": 2.6, "magnetic_order": "none"}, "structure": {"cell": {"a": 8.516, "c": 23.994}, "sites": [["Rb", "6b", 0, 0, 0], ["Ti", "12c", 0, 0, 0.1515], ["P", "18e", 0.2804, 0, 0.25], ["O", "36f", 0.0311, 0.2012, 0.8985], ["O", "36f", 0.0611, 0.2104, 0.1992]], "relaxed_in": "RPBE", "starting_structure": "a measured one from the Crystallography Open Database", "before_relaxation": {"space_group": "R-3c", "cell": {"a": 8.29, "c": 23.53}, "sites": [["Rb", "6b", 0, 0, 0], ["Ti", "12c", 0, 0, 0.1514], ["P", "18e", 0.2804, 0, 0.25], ["O", "36f", 0.0304, 0.2008, 0.8982], ["O", "36f", 0.0657, 0.2126, 0.1993]]}}, "measured": ["Measured at 295 K: a = 8.290 Å and c = 23.530 Å (Duhlev, Acta Crystallographica C, 1994; COD 2010095). The relaxed volume is 7.6% larger. In the measured cell, the relaxed fractional coordinates put every atom within 0.04 Å of its measured place."], "notes_on_the_results": {"notes": ["Relaxed RbTi₂(PO₄)₃: space group R-3c, 36 atoms in the primitive cell, 13.95 Å³ per atom, 3.08 g/cm³", "Neighbours: Rb has 12 O (6 at 2.91 and 6 at 3.47 Å) [6 more O at 4.10 Å]. Ti has 6 O (3 at 1.96 and 3 at 2.00 Å) [TiO₆ octahedron, angles 87 to 96°]. P has 4 O (2 at 1.55 and 2 at 1.56 Å). O1 has 1 P at 1.55 Å, 1 Ti at 2.00 Å (P–O–Ti 159°) and 1 Rb at 2.91 Å. O2 has 1 P at 1.56 Å, 1 Ti at 1.96 Å (P–O–Ti 145°) and 1 Rb at 3.47 Å. The shortest Rb–Ti distance is 3.63 Å and Rb–P 3.68 Å.", "Formation energy: −2.394 eV per atom, from bcc Rb (space group Im-3m), hcp Ti (space group P6_3/mmc), black P (space group Cmce; measured enthalpies usually start from red P or else from white P, which lies higher) and O₂ molecules.", "Magnetism: no moments survive from a start with parallel spins.", "Band gap (RPBE): 2.57 eV, indirect, from Γ to a point near k = (0, 0, 1). At their nearest, the two edges' k-points lie 0.26 Å⁻¹ apart. The least direct gap is 2.60 eV, at a point near k = (0, 0, 0.75). Here k is in the reciprocal axes of the conventional cell."]}, "run_times": {"this_calculation": ["The learned potential PET-MAD, first guess at the structure, which DFT may not use (36 atoms): 12 s on 4 vCPUs (Intel Xeon).", "RPBE single point, 2 runs (36 atoms): 15 s (25 k-points, spin-polarised) and 25 s (108 k-points) on 4 vCPUs (AMD EPYC).", "RPBE relaxation (36 atoms, 25 k-points, 8 steps): 16 s on 16 vCPUs (AMD EPYC).", "RPBE single point with band energies, 2 runs (36 atoms, 25 k-points): 13 s (bands at 22 k-points) and 17 s (bands at 29 k-points) on 16 vCPUs (AMD EPYC).", "RPBE single point with band energies (36 atoms, 25 k-points, bands at 15 k-points): 12 s on 4 vCPUs (AMD EPYC).", "Together these used 17 vCPU-minutes."]}}